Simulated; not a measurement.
{"formula": "Sn2Se3", "space_group": "Cc", "property": "phonon spectrum", "method": {"name": "harmonic phonons by finite displacements in r²SCAN+rVV10", "program": "The DFT code for the forces and phonopy 4.13 for the interpolation, with our own scripts for the force constants and sums", "known_error": "In our tests of r²SCAN on insulators without moments, the highest optical frequency at Γ, without any longitudinal shift, was typically 1.3% from the measured one (91 crystals) and the entropy at 298 K 1.2% (62), with nine in ten within about 6 and 4%, but one soft polar mode was 30% too low."}, "notes": ["The force constants are from frozen waves at 6 distinct wavevectors, on a superlattice that is at least 13 Å across.", "The LO–TO splitting is from Born charges and ε∞ found by perturbation theory with r²SCAN.", "The optical frequencies at Γ are without the shift of the longitudinal modes.", "The sums over the modes are given whether or not the crystal survives to each temperature, and leave out anharmonicity and thermal expansion.", "An instability between the calculated wavevectors could be missed, as could a weak one to a uniform strain.", "The Debye temperature is that of a Debye spectrum with the same mean frequency, and can lie far from the usual one, which rests on the sound waves.", "Wavevectors q are in the reciprocal axes of the conventional cell. After ≡ comes the shortest equivalent one.", "The values leave out spin–orbit coupling."], "caution": "Some of these results are doubtful; see the notes after them.", "structure": {"cell": {"a": 7.403, "b": 11.438, "c": 7.873, "beta": 109.79}, "sites": [["Sn", "4a", 0, 0.0203, 0], ["Sn", "4a", 0.0562, 0.3924, 0.0997], ["Se", "4a", 0.2369, -0.026, 0.3203], ["Se", "4a", 0.2689, 0.3539, 0.8898], ["Se", "4a", 0.3139, 0.2902, 0.4459]], "relaxed_in": "r²SCAN+rVV10", "starting_structure": "a calculated one from the Alexandria database"}, "values": {"has_imaginary_modes": null, "highest_frequency_cm-1": 254, "optical_frequencies_at_gamma_cm-1": [34, 35, 45, 55, 55, 63, 65, 72, 77, 80, 81, 91, 96, 102, 117, 146, 153, 173, 181, 183, 190, 194, 202, 230, 238, 243, 245], "highest_longitudinal_frequency_at_gamma_cm-1": 253, "frequencies_at_zone_boundary_cm-1": {"q = (1, 0, 0) ≡ (0, 1, 0)": [9, 28, 28, 43, 46, 51, 54, 55, 56, 65, 66, 74, 77, 78, 81, 100, 106, 118, 151, 162, 176, 183, 185, 188, 195, 204, 228, 244, 248, 249], "q = (1/2, 1/2, 1/2)": [12, 34, 39, 45, 46, 48, 56, 58, 63, 64, 66, 73, 80, 84, 87, 96, 109, 111, 148, 158, 173, 174, 182, 184, 208, 211, 231, 234, 244, 247], "q = (0, 0, 1/2)": [23, 23, 37, 37, 52, 52, 57, 57, 64, 64, 74, 74, 84, 84, 97, 97, 108, 108, 151, 151, 175, 175, 186, 186, 212, 212, 233, 233, 243, 243], "q = (1/2, 1/2, 0)": [26, 32, 34, 37, 42, 45, 50, 54, 62, 68, 70, 74, 78, 85, 93, 99, 104, 116, 146, 153, 176, 183, 188, 190, 195, 202, 229, 241, 245, 254], "q = (1, 0, 1/2) ≡ (0, 1, 1/2)": [32, 32, 45, 45, 51, 51, 56, 56, 66, 66, 70, 70, 79, 79, 93, 93, 108, 108, 148, 148, 175, 175, 187, 187, 209, 209, 233, 233, 248, 248]}, "dispersion_cm-1": {"(ζ, 0, 0)": {"ζ = 0": [0, 0, 0, 34, 35, 45, 55, 59, 64, 65, 72, 77, 81, 85, 91, 96, 103, 117, 153, 153, 181, 183, 190, 190, 194, 202, 230, 239, 243, 253], "ζ = 1/2*": [23, 29, 35, 38, 43, 46, 48, 55, 61, 70, 70, 75, 79, 85, 92, 99, 104, 116, 149, 150, 176, 183, 189, 189, 195, 202, 230, 241, 246, 253], "ζ = 1": [9, 28, 28, 43, 46, 51, 54, 55, 56, 65, 66, 74, 77, 78, 81, 100, 106, 118, 151, 162, 176, 183, 185, 188, 195, 204, 228, 244, 248, 249]}, "(0, ζ, 0)": {"ζ = 0": [0, 0, 0, 34, 36, 45, 55, 55, 63, 65, 71, 77, 80, 83, 91, 98, 102, 122, 146, 161, 173, 181, 184, 190, 194, 202, 232, 238, 245, 252], "ζ = 1/2": [8, 20, 25, 33, 42, 46, 53, 58, 60, 63, 69, 77, 80, 81, 85, 98, 105, 120, 149, 162, 174, 182, 184, 189, 195, 203, 230, 241, 246, 250], "ζ = 1": [9, 28, 28, 43, 46, 51, 54, 55, 56, 65, 66, 74, 77, 78, 81, 100, 106, 118, 151, 162, 176, 183, 185, 188, 195, 204, 228, 244, 248, 249]}, "(0, 0, ζ)": {"ζ = 0": [0, 0, 0, 34, 35, 45, 55, 57, 65, 67, 73, 77, 81, 82, 91, 96, 104, 117, 153, 158, 173, 183, 184, 190, 202, 211, 230, 239, 243, 246], "ζ = 1/4*": [12, 21, 28, 41, 42, 46, 56, 59, 62, 64, 73, 79, 79, 82, 94, 95, 105, 116, 151, 155, 174, 179, 184, 188, 207, 212, 230, 238, 243, 244], "ζ = 1/2": [23, 23, 37, 37, 52, 52, 57, 57, 64, 64, 74, 74, 84, 84, 97, 97, 108, 108, 151, 151, 175, 175, 186, 186, 212, 212, 233, 233, 243, 243]}}, "density_of_states": {"bin_width_cm-1": 20, "percent_of_modes": [1, 10, 16, 16, 10, 7, 0, 6, 6, 9, 5, 6, 8]}, "mean_frequency_cm-1": 119, "mean_frequency_by_element_cm-1": {"Sn": 114, "Se": 122}, "debye_temperature_of_the_mean_frequency_K": 228, "widest_gap_cm-1": 24, "branch_groups": [{"branches": 18, "range_cm-1": [0, 122], "kinetic_energy_percent": {"Se": 56, "Sn": 44}}, {"branches": 2, "range_cm-1": [146, 162], "kinetic_energy_percent": {"Se": 70, "Sn": 30}}, {"branches": 6, "range_cm-1": [173, 215], "kinetic_energy_percent": {"Se": 71, "Sn": 29}}, {"branches": 4, "range_cm-1": [228, 254], "kinetic_energy_percent": {"Se": 54, "Sn": 46}}], "zero_point_energy_meV_per_atom": 22.1, "vibrational_free_energy_meV_per_atom": {"50 K": 20, "100 K": 12, "200 K": -17, "298 K": -58, "600 K": -228, "1000 K": -513}, "vibrational_entropy_J_per_K_mol_atoms": {"50 K": 9.6, "100 K": 20.5, "200 K": 35.3, "298 K": 44.8, "600 K": 61.9, "1000 K": 74.5}, "isochoric_heat_capacity_J_per_K_mol_atoms": {"50 K": 12.4, "100 K": 19.1, "200 K": 23.1, "298 K": 24.0, "600 K": 24.7, "1000 K": 24.9}, "isochoric_specific_heat_at_298_K_J_per_g_K": 0.253, "mean_on_site_force_constant_N_per_m": {"Sn": 130, "Se": 93}, "rms_displacement_along_one_axis_at_298_K_Å": null, "rms_displacement_along_one_axis_at_0_K_Å": null, "rms_displacement_by_axis_at_298_K_Å": null}, "ground_state": {"method": "r²SCAN+rVV10", "program": "dft", "energy_above_hull_meV_per_atom": 125, "magnetic_order": "none"}, "notes_on_the_results": {"notes": ["No mode is imaginary at the wavevectors that were calculated. Between them the interpolation dips to 13i cm⁻¹ in a few modes, which is probably its own error. Calculated directly at q = (0, 1/2, 0), where it gave 12i, the lowest mode is 8 cm⁻¹. The interpolation dips at q = (1/8, 1/8, −1/8) too, where there is no direct result.", "The zone's boundary is listed only where a wave doubles the cell. The softest mode there has 57% of its kinetic energy on Sn and 43% on Se. Sn moves furthest.", "The displacements are unsettled and may be far off, and the sums at 50 to 200 K are less sure than the rest, since they rest on the longest waves, which the interpolation makes too soft.", "A mode at Γ or on the zone's boundary is too soft, beside the calculation's noise, to be sure of its frequency or that it's real.", "The dispersion's lines are in the reciprocal axes of the conventional cell, and run from Γ up to the wave that doubles the primitive cell. A point with * is interpolated, which is least sure for the lowest branches, and can make a real mode imaginary. At ζ = 0 the longitudinal modes have their shift for that direction. Here the interpolation may well make the lowest modes too soft.", "The remaining notes are on the crystal's structure and ground state.", "The crystal's relaxation moved far from the starting structure.", "The crystal's strongest bonds, judged by their lengths, formed chains before its relaxation, and now form a three-dimensional network.", "Another structure of this formula, one built by analogy with a form of Sn₂S₃, in space group Pnma, lies 119 meV per atom below the crystal.", "At its size, the gap in r²SCAN+rVV10 is typically 20 to 40% too narrow, by our tests, and can be under half the real one."]}, "run_times": {"this_property": ["r²SCAN+rVV10 single point, 154 runs: from 20 s (10 atoms, 192 k-points) to 2.8 min (40 atoms, 60 k-points) on 16 vCPUs (Intel Xeon), summing to 3.0 h.", "r²SCAN DFPT permittivity and Born charges with their ground state (10 atoms, 84 k-points, further k-points of its own for the field's response): 84 s on 16 vCPUs (Intel Xeon).", "phonopy, phonon spectrum and thermal properties from given force constants (10 atoms): 3 s on 4 vCPUs (AMD EPYC).", "phonopy, phonon density of states from given force constants (10 atoms): 2 s on 4 vCPUs (AMD EPYC).", "phonopy, phonon dispersion from given force constants (10 atoms): 1 s on 4 vCPUs (AMD EPYC).", "Together these used 48 vCPU-hours."]}}